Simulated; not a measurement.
{"formula": "C13H10N2O6S", "space_group": "P-1", "property": "effective masses", "method": {"name": "r²SCAN+rVV10 without spin–orbit coupling or phonons, as the bare bands' conductivity masses, averaged over each edge's carriers at 300 K", "program": "The DFT code and BoltzTraP2 26.3.1"}, "notes": ["A carrier's mass is the harmonic mean over directions.", "The distance to the next band is the least at one k-point, among the states within 0.1 eV of the edge.", "A density-of-states mass gives the effective density of states at 300 K, and can lie under the conductivity mass where a band isn't parabolic.", "Values are capped at 50 mₑ. A heavier mass is only rough, and the interpolation's noise can make it far too light.", "Coordinates of k are in the reciprocal axes of the conventional cell.", "The remaining notes are on the crystal's structure and ground state.", "In a crystal of molecules, the gap in r²SCAN+rVV10 was typically 35 to 45% narrower than by G₀W₀ in our tests."], "values": {"electron_mass_mₑ": 6.5, "electron_masses_by_direction_mₑ": {"at 4° from b": 2.7, "at 11° from the normal to the bc plane": 11, "at 2° from the normal to the ab plane": "over 50"}, "electron_density_of_states_mass_mₑ": 6.8, "effective_density_of_conduction_states_at_300_K_per_cm3": 4.4e+20, "conduction_bottom_at": "zone-boundary point k = (0, 0, 0.5)", "distance_to_the_next_conduction_band_eV": 0.15, "hole_mass_mₑ": 43, "hole_masses_by_direction_mₑ": {"at 15° from [1−10]": 26, "at 17° from c": 36, "at 23° from the normal to the bc plane": "over 50"}, "hole_density_of_states_mass_mₑ": 15, "effective_density_of_valence_states_at_300_K_per_cm3": 1.4e+21, "valence_top_at": "zone-boundary point k = (0.5, 0, 0)", "distance_to_the_next_valence_band_eV": 0.12}, "structure": {"cell": {"a": 6.848, "b": 9.681, "c": 9.886, "alpha": 102.15, "beta": 100.42, "gamma": 98.68}, "sites": [["C", "2i", 0.0138, 0.0587, 0.3199], ["C", "2i", 0.0545, 0.2816, 0.4974], ["C", "2i", 0.0605, 0.8565, 0.5759], ["C", "2i", 0.1975, 0.1058, 0.2894], ["C", "2i", 0.1983, 0.3044, 0.9172], ["C", "2i", 0.2367, 0.3306, 0.4624], ["C", "2i", 0.2527, 0.9155, 0.5442], ["C", "2i", 0.2781, 0.388, 0.834], ["C", "2i", 0.308, 0.2429, 0.3602], ["C", "2i", 0.3195, 0.228, 0.9876], ["C", "2i", 0.4005, 0.6797, 0.1099], ["C", "2i", 0.4781, 0.3974, 0.8202], ["C", "2i", 0.4819, 0.7629, 0.0278], ["H", "2i", 0.0763, 0.0461, 0.7362], ["H", "2i", 0.0446, 0.3004, 0.9305], ["H", "2i", 0.1532, 0.6846, 0.3828], ["H", "2i", 0.2541, 0.0367, 0.2106], ["H", "2i", 0.2602, 0.1623, 0.0524], ["H", "2i", 0.2438, 0.6716, 0.1165], ["H", "2i", 0.3203, 0.4384, 0.5149], ["H", "2i", 0.4508, 0.2819, 0.3352], ["H", "2i", 0.4647, 0.0817, 0.5876], ["H", "2i", 0.4595, 0.5333, 0.2407], ["O", "2i", 0.0249, 0.4769, 0.1718], ["O", "2i", 0.1902, 0.8543, 0.9856], ["O", "2i", 0.2477, 0.5925, 0.7047], ["O", "2i", 0.3298, 0.8483, 0.4523], ["O", "2i", 0.3382, 0.0463, 0.6186], ["O", "2i", 0.4157, 0.8979, 0.8645], ["N", "2i", 0.0192, 0.6334, 0.3978], ["N", "2i", 0.353, 0.8438, 0.9535], ["S", "2i", 0.1188, 0.4842, 0.7448]], "relaxed_in": "r²SCAN+rVV10", "starting_structure": "a measured one from the Crystallography Open Database"}, "ground_state": {"method": "r²SCAN+rVV10", "program": "dft", "energy_above_hull_meV_per_atom": 337, "magnetic_order": "none"}, "notes_on_the_results": {"notes": ["Electrons, whose edge lies at the zone-boundary point k = (0, 0, 0.5): 2.70 mₑ at 4° from b, 11.4 at 11° from the normal to the bc plane and 170 at 2° from the normal to the ab plane, with a harmonic mean of 6.47. Their density-of-states mass, with all bands and valleys, is 6.78 mₑ. At the edge's own wavevector, the next band lies 0.29 eV higher. Among the states within 0.1 eV of the edge, that vertical distance falls to about 0.15 eV.", "Holes, whose edge lies at the zone-boundary point k = (0.5, 0, 0): 26.1 mₑ at 15° from [1−10], 36.0 at 17° from c and 240 at 23° from the normal to the bc plane, with a harmonic mean of 42.7. Their density-of-states mass, with all bands and valleys, is 14.6 mₑ. At the edge's own wavevector, the next band lies 0.20 eV lower. Among the states within 0.1 eV of the edge, that vertical distance falls to about 0.12 eV.", "The remaining notes are on the crystal's structure and ground state.", "Its volume ends 7% smaller than in the measured structure from which it began. The calculation leaves out thermal and zero-point expansion."], "on_the_method": {"known_error": "We have no test on crystals of molecules or on bands as narrow as its electrons' and holes', whose masses depend strongly on the functional, and whose real carriers often hop as small polarons."}}, "run_times": {"this_property": ["r²SCAN+rVV10 single point with band energies, 4 runs (64 atoms, 24 k-points): from 26 s (bands at 50 k-points) to 60 s (bands at 320 k-points) on 16 vCPUs (AMD EPYC), summing to 2.9 min.", "BoltzTraP2, band interpolation and Boltzmann transport (64 atoms, 4 bands, 314 irreducible k-points): 2 s on 4 vCPUs (AMD EPYC).", "Together these used 46 vCPU-minutes."]}}